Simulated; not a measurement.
{"formula": "AgCu7F12", "space_group": "R-3", "property": "electric field gradients and quadrupole couplings", "method": {"name": "r²SCAN+U (U = 3 eV on Cu)", "program": "dft", "known_error": "In our tests on 74 crystals, none a known magnet or with a U, 83 quadrupole couplings lay typically 10% from the measured ones, but small ones can be far off, and in four salts with nearly degenerate d orbitals Fe's Mössbauer splittings were mostly 1.6 to 3 times too large."}, "notes": ["The gradients are for atoms at rest. Vzz is the tensor's principal value of largest size. A coupling is the size of eQVzz/h, for the isotope's tabulated quadrupole moment Q (Stone, IAEA, INDC(NDS)-0833, 2021). A site's number counts its element's sites in the structure's order.", "The gradients are those of the magnetic state, whose order, uneven filling of the orbitals or slight distortion can give a site a gradient or an asymmetry that the structure's symmetry forbids. Where it makes a site's atoms differ, the largest is given. An NQR line leaves out the hyperfine field of that order, which would split it.", "The remaining notes are on the crystal's structure and ground state.", "r²SCAN+U can choose the wrong magnetic order, or give one to a crystal that really has none.", "With a U, an order of the d orbitals can distort a crystal far more than it really does."], "caution": "Some of these results are doubtful; see the notes after them.", "values": {"sites": {"Ag": {"Vzz_1e21_V_per_m2": 6.03, "asymmetry": 0.0}, "Cu1": {"Vzz_1e21_V_per_m2": 3.78, "asymmetry": 0.0, "Vzz_axis": "along c", "isotope": "63Cu", "quadrupole_coupling_size_MHz": 20.1, "highest_NQR_line_MHz": 10.1}, "Cu2": {"Vzz_1e21_V_per_m2": -17.4, "asymmetry": 0.11, "Vzz_axis": "at 88° to its shortest bond (to F)", "isotope": "63Cu", "quadrupole_coupling_size_MHz": 92.5, "highest_NQR_line_MHz": 46.3}, "Cu3": {"Vzz_1e21_V_per_m2": -4.05, "asymmetry": 0.18, "Vzz_axis": "at 83° to its shortest bond (to F)", "isotope": "63Cu", "quadrupole_coupling_size_MHz": 21.5, "highest_NQR_line_MHz": 10.8}, "F1": {"Vzz_1e21_V_per_m2": -6.47, "asymmetry": 0.91}, "F2": {"Vzz_1e21_V_per_m2": 6.57, "asymmetry": 0.93}}}, "structure": {"cell": {"a": 11.089, "c": 6.565}, "sites": [["Ag", "3a", 0, 0, 0], ["Cu", "3b", 0, 0, 0.5], ["Cu", "9d", 0.5, 0, 0.5], ["Cu", "9e", 0.5, 0, 0], ["F", "18f", 0.0265, 0.1941, 0.6499], ["F", "18f", 0.0298, 0.2357, 0.1122]], "relaxed_in": "r²SCAN+U (U = 3 eV on Cu)", "starting_structure": "a calculated one from the Alexandria database"}, "ground_state": {"method": "r²SCAN+U", "program": "dft", "energy_above_hull_meV_per_atom": 95, "magnetic_order": "ferromagnetic"}, "notes_on_the_results": {"notes": ["By Löwdin's projections, Cu1's d orbitals hold 9.90 electrons, and dxy + dx²−y² − (dxz + dyz)/2 − dz² is −0.01, with z along the axis of Vzz; Cu2's d orbitals hold 9.32 electrons, and dxy + dx²−y² − (dxz + dyz)/2 − dz² is −0.62, with z along the axis of Vzz; Cu3's d orbitals hold 9.54 electrons, and dxy + dx²−y² − (dxz + dyz)/2 − dz² is −0.38, with z along the axis of Vzz. These counts move charge from anions to cations, so they compare only between sites with like neighbours, and to about 0.03 electron. A positive imbalance makes Vzz more positive, but uneven p orbitals, which aren't counted, often outweigh it.", "At Ag, F1 and F2, a coarser mesh of k-points may change the gradient by up to a quarter, or by 0.04 × 10²¹ V/m² where it is small.", "Where the asymmetry is near 1, Vzz's sign and axis say little.", "The remaining notes are on the crystal's structure and ground state.", "The crystal's relaxation began in space group Im-3 with 20 atoms in the primitive cell, and didn't keep that symmetry.", "The lowest calculated mixture of competing phases rests on the fitted energy of Cu, with which that metal's compounds are usually off by 0.1 eV for each of its atoms, and seldom by over 0.3. Alloys and other metal-rich compounds of Cu are left out in r²SCAN+U, and one of them might lower the mixture.", "The electrons with a U may settle in several states, and this is the lowest that a search found in this cell.", "The ground state's Fermi level lies about 0.3 eV above a gap of about 0.5 eV, with 2 electrons between them for every 20 atoms.", "The crystal comes out as a metal with its U, which suits insulators: a U favours moments, and an order of charges or orbitals that would open a gap can be missed."]}, "run_times": {"this_property": ["r²SCAN+U single point with electric field gradients, 2 runs (20 atoms, spin-polarised): 3.6 min (448 k-points) and 31 min (864 k-points) on 16 vCPUs (AMD EPYC).", "r²SCAN+U single point (20 atoms, 448 k-points, spin-polarised): 6.5 min on 16 vCPUs (AMD EPYC).", "Together these used 11 vCPU-hours."]}}